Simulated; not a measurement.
{"formula": "ScZrN2", "space_group": "P4/mmm", "property": "optical response and colour of a metal", "method": {"name": "r²SCAN", "program": "dft", "known_error": "In our tests on 21 metals, its reflectance near 633 nm missed the measured one by 4 percentage points in the median, but by 19 to 28 in copper, TiN and AuAl₂, and in an earlier test by 38 in VN."}, "notes": ["The spectrum is that of independent particles, without local fields or spin–orbit coupling. The free electrons' damping isn't calculated, but taken as 0.1 eV. The transitions between bands are smeared by 0.1 eV, and their lifetimes, which would smooth peaks and dips, are left out.", "A reflectance is a flat surface's at normal incidence, and the colour is that of its mirror reflection in daylight. They and ε are means over polarisations. The film is free-standing and has that mean ε, and the sunlight is AM1.5G. The sphere is far smaller than the wavelength, and a value for a range is a mean over photon energy. The dip is the lowest clear local minimum from 390 to 750 nm, and its place is only rough.", "The lowest plasmon is taken as the first energy at which ε₁ rises through zero with an ε₂ under 2, or under 5 if that zero is sharp. The strongest peak of energy loss can lie far higher."], "values": {"unscreened_plasma_energy_of_free_electrons_eV": 6.65, "least_unscreened_plasma_energy_over_polarisations_eV": 6.52, "polarisation_of_plasmon_and_onset": "none, as they are those of the mean ε", "lowest_plasmon_eV": 2.4, "interband_onset_eV": null, "width_of_clear_window_above_plasmon_eV": 0.38, "reflectance_percent": {"450 nm": 10, "550 nm": 70, "633 nm": 87, "650 nm": 88}, "permittivity_at_633_nm": {"ε1": -4.8, "ε2": 0.92}, "dip_in_reflectance": {"wavelength_nm": 490, "reflectance_percent": 1}, "interband_ε2": {"0.5 eV": 0.73, "0.75 eV": 0.2, "1 eV": 0.1, "1.25 eV": 1.4, "1.5 eV": 1.6, "2 eV": 0.3, "3 eV": 1.9, "5 eV": 6.1}, "plasmonic_quality_−ε1/ε2_at_633_nm": 5.2, "colour_CIELAB": {"L*": 82, "a*": 13, "b*": 81, "C*": 82}, "sunlight_absorbed_by_an_opaque_piece_percent": 28, "daylight_through_a_10_nm_film_percent": 91, "width_of_hyperbolic_range_eV": 0.0, "absorption_of_a_small_sphere_in_water_um2_per_um3": {"400 to 700 nm": 41, "700 to 1350 nm": 3.4}, "mean_interband_ε2_from_800_to_2500_nm": 0.74}, "structure": {"cell": {"a": 3.213, "c": 4.532}, "sites": [["Sc", "1a", 0, 0, 0], ["Zr", "1d", 0.5, 0.5, 0.5], ["N", "1b", 0, 0, 0.5], ["N", "1c", 0.5, 0.5, 0]], "relaxed_in": "r²SCAN", "starting_structure": "a calculated one, made by putting other elements into a structure from the Materials Project or the Crystallography Open Database and relaxing it with the learned potential PET-OMat"}, "ground_state": {"method": "r²SCAN", "program": "dft", "energy_above_hull_meV_per_atom": 0, "magnetic_order": "none"}, "notes_on_the_results": {"notes": ["The free electrons' plasma energy is 6.65 eV (6.7 across c and 6.5 along c). With the transitions between bands, the lowest plasmon lies at 2.40 eV, where the mean ε₁ rises through zero and ε₂, with the free electrons' part, is 0.42.", "Up to 8 eV, the mean ε₂ of the transitions between bands has a local peak of 1.9 at 1.4 eV. It is already over 1 at 0.3 eV, the lowest energy that is looked at, so no onset is given. But it falls under 1 higher up. Counting only energies below 5 eV, it stays there longest from 1.61 eV, and that stretch ends at 2.78 eV. It stays under 1 from the plasmon up to 2.78 eV, which is a clear window of 0.38 eV.", "At 633 nm, depending on the polarisation, it reflects 90% across c and 81% along c, a contrast of 9 points.", "Between 0.5 and 5 eV, a small sphere of it in water absorbs with its most prominent peak at 2.05 eV, where its cross-section for each volume is 318 μm² per μm³ and ε is −3.5 + 0.56i for the polarisation that absorbs most. The sphere's plasmon needs ε₁ near −3.5 and a small ε₂."]}, "run_times": {"this_property": ["r²SCAN single point with independent-particle optics (4 atoms, 1,200 k-points, 26 empty bands): 10 min on 4 vCPUs (AMD EPYC)."]}}